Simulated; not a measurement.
{"material": "amorphous SiO₂/largely crystalline HfO₂ with an oxide layer of 75% Sn and 25% Nb", "family": "dipole layers between amorphous silica and largely crystalline hafnia", "design": {"dopant": "Sn", "codopant": "Nb", "share": 25}, "added_cations_1e14_per_cm2": {"Nb": 1.81, "Sn": 5.44}, "method": "Learned potentials made this structure. NEP89 quenched the two films, and PET-MAD relaxed them, and then, with every mass set to 25 u, melted the middle of the stack at 5000 K, held it at 3200 K for 4.5 ps, cooled it to 1400 K in 9 ps and then to 100 K, and relaxed it. r²SCAN at 500 eV (PAW, Γ point, dipole correction) then relaxed it for up to 12 steps, towards 0.12 eV/Å. Atoms tagged 0 stayed where the potentials put them, and those tagged 2 moved as one body. The undoped stacks' and crystalline oxides' values were calculated beforehand in the DFT code, with the same PAW files. A threshold shift is the vacuum step of a blank, which is the same stack with a layer of HfO₂, less this stack's.", "check_against_measurements": "This method missed its check: for six elements, differences between mean shifts were 0.32 V off, where 0.25 was allowed and predicting no change gives 0.44. That supports a large change's direction, and not its size. The other quantities are unchecked. No measured shift was compared for Nb. No measured shift was compared for Sn.", "limits": "There is no silicon channel, gate metal or fixed charge, and the layer was put at the interface by hand. The potentials have no explicit long-range electrostatics. PET-MAD's energies favour large dipoles more than r²SCAN's do, so it probably exaggerates differences between layers. The slab's free faces can set its gap. The melt's height is fixed by an assumed volume for each oxide, which the added thickness mostly repeats.", "note": "This is one small glass. Its step scatters from glass to glass by 0.6 to 1.2 V, depending on the layer, so only the mean of many is a prediction. A state's shares are as the DFT code divides it among the atoms, and another division would give other shares.", "zero_of_the_shifts": "The blank only adds HfO₂ to HfO₂, which should shift nothing, yet its vacuum step lies 0.26 ± 0.05 V from that of the stack with no layer, for an unknown cause. So the zero of these shifts is unsure by about that much, and those from the blank were mostly more negative than the measured ones. This layer's mean shift is negative from the blank and positive from the stack with no layer, so the calculation doesn't show which way it moves a threshold.", "threshold_shift_of_all_cells_V": {"mean": -0.129, "standard_error": 0.076, "cells": 112, "mean_from_the_stack_with_no_layer": 0.129}, "r2SCAN": {"vacuum_step_hafnia_less_silica_eV": -0.448, "slab_gap_eV": 2.328, "highest_filled_state_shares": {"O": 0.95, "Si": 0.0, "Hf": 0.04, "Sn": 0.0, "Nb": 0.0}, "lowest_empty_state_shares": {"O": 0.59, "Si": 0.03, "Hf": 0.01, "Sn": 0.35, "Nb": 0.01}, "threshold_shift_V": -0.349, "largest_force_left_eV_per_angstrom": 0.092, "dopants": {"Nb": {"effective_coordination_number": 4.37, "oxygen_bond_angstrom": 1.875, "share_of_its_oxygens_on_Si": 0.44, "share_of_its_oxygens_on_Hf": 0.44}, "Sn": {"effective_coordination_number": 4.78, "oxygen_bond_angstrom": 2.016, "share_of_its_oxygens_on_Si": 0.21, "share_of_its_oxygens_on_Hf": 0.62}}, "Si_O_Si_bridges": 44, "oxygens_on_one_Si": 9, "O_O_bonds": 0}, "structure_from_the_learned_potentials": {"cell_angstrom": [10.5, 10.5, 29.0], "elements": "O Si O O Si O O O Si O O O Si Si O O Si O O Si Si Si O O O O O O O Si Si O O Si O Si Si O Si O O O O O O O Si O O Si O Si O Si O Si O O O Si O O O Si O O Si Si O O O O O O Hf O O Hf O Hf O Hf O O Hf O O O O O O Hf O O Hf Hf O O Hf O Hf O O O O O O Hf Hf Hf O Hf O Hf Hf O Hf O O O O Hf O O O Hf Hf O O Hf O O O Hf O O Hf O O O Hf O O O O O O Sn Sn O Nb Sn O O O Sn Sn O O O O Sn Nb O O O O O O", "tags": "1110100111100111100000000110110111001101000010001111101001101001000010112221222212112121221121211111221121111122211211221122122112221211122212211111111111111111111111111", "positions_angstrom": [[0.52, 8.536, 12.574], [9.758, 9.282, 11.868], [5.979, 6.16, 8.925], [5.727, 4.44, 7.112], [3.005, 8.604, 10.636], [9.86, 3.636, 5.712], [4.069, 10.345, 7.451], [7.467, 7.892, 10.142], [9.769, 0.599, 14.092], [6.868, 3.877, 9.548], [5.878, 7.89, 12.332], [3.89, 1.062, 5.108], [5.192, 7.603, 5.896], [5.318, 0.427, 10.928], [1.143, 4.927, 9.822], [3.326, 5.648, 8.764], [1.804, 6.169, 8.994], [2.062, 2.992, 5.461], [9.553, 6.292, 5.87], [6.739, 4.906, 8.269], [4.602, 10.347, 5.905], [10.162, 10.208, 6.338], [0.714, 2.523, 7.648], [4.682, 3.587, 5.024], [3.867, 2.398, 7.367], [8.402, 8.596, 12.44], [2.386, 1.642, 12.002], [0.279, 1.008, 5.541], [8.921, 2.303, 9.02], [8.518, 8.654, 9.172], [3.622, 2.554, 5.747], [1.871, 7.574, 9.784], [4.26, 4.644, 11.626], [7.055, 8.609, 11.542], [6.201, 0.14, 6.073], [4.479, 6.776, 8.74], [1.38, 7.201, 12.744], [0.563, 1.486, 10.097], [4.22, 1.172, 8.393], [2.996, 1.313, 9.43], [7.399, 4.626, 5.136], [4.439, 8.884, 5.198], [8.222, 4.952, 7.583], [5.248, 6.187, 5.102], [5.494, 1.048, 9.38], [1.017, 6.368, 7.578], [5.783, 4.693, 5.519], [9.318, 7.638, 8.206], [2.93, 7.553, 12.081], [0.194, 4.809, 11.106], [4.104, 9.885, 11.114], [1.989, 0.876, 10.589], [5.08, 1.717, 11.904], [8.778, 4.847, 6.036], [6.7, 10.164, 11.255], [7.301, 9.563, 6.576], [8.658, 9.953, 5.797], [9.214, 4.54, 10.536], [1.805, 9.779, 10.665], [10.303, 7.266, 6.962], [7.703, 2.6, 11.492], [10.142, 0.188, 7.892], [4.367, 7.405, 7.266], [8.304, 3.252, 10.161], [7.586, 9.566, 8.178], [0.325, 8.695, 6.308], [10.347, 1.604, 8.659], [0.586, 2.57, 6.033], [0.451, 6.11, 11.995], [6.732, 8.081, 6.173], [9.56, 9.348, 10.242], [4.327, 7.842, 9.919], [8.754, 9.48, 21.962], [5.255, 6.757, 22.161], [1.756, 8.231, 23.547], [6.565, 9.048, 15.566], [3.497, 1.836, 23.97], [0.002, 0.395, 22.44], [5.248, 4.228, 21.964], [0.002, 5.644, 22.447], [8.7, 5.593, 18.473], [5.257, 8.231, 23.551], [5.176, 6.417, 14.471], [8.713, 1.766, 14.352], [7.003, 0.393, 22.448], [3.396, 5.369, 20.299], [7.001, 1.833, 23.976], [6.962, 2.816, 20.194], [0.005, 9.526, 23.914], [1.753, 6.757, 22.159], [10.359, 8.12, 19.945], [8.665, 4.024, 19.814], [1.752, 1.507, 22.155], [1.812, 6.681, 14.179], [8.749, 2.98, 23.552], [1.726, 9.206, 19.853], [3.494, 0.082, 20.356], [5.125, 0.116, 18.372], [6.859, 1.428, 18.64], [5.209, 5.412, 18.474], [1.749, 2.979, 23.548], [7.008, 9.527, 23.924], [0.093, 5.371, 20.212], [7.066, 1.252, 16.566], [3.504, 7.087, 23.97], [5.13, 2.609, 18.329], [3.474, 2.861, 20.261], [5.218, 3.948, 19.898], [0.219, 1.352, 18.437], [3.446, 6.642, 18.668], [0.001, 1.832, 23.972], [3.503, 5.644, 22.446], [8.754, 6.758, 22.16], [5.205, 7.747, 16.1], [1.751, 3.98, 19.8], [8.752, 1.51, 22.158], [0.016, 6.645, 18.462], [5.103, 7.946, 18.098], [3.507, 9.529, 23.922], [0.006, 7.085, 23.975], [7.068, 8.129, 19.754], [5.24, 9.248, 19.838], [5.26, 9.478, 21.966], [5.253, 1.506, 22.162], [6.974, 5.352, 20.34], [8.756, 8.231, 23.548], [7.002, 5.642, 22.449], [8.789, 0.413, 18.483], [1.954, 2.568, 18.257], [3.502, 0.393, 22.445], [6.992, 4.275, 23.925], [1.759, 9.478, 21.961], [0.088, 0.12, 20.277], [5.249, 2.981, 23.55], [6.946, 0.08, 20.291], [8.638, 6.977, 14.564], [1.862, 5.612, 15.858], [8.743, 4.23, 21.967], [7.007, 7.083, 23.976], [1.749, 4.228, 21.965], [8.784, 9.379, 19.763], [10.495, 4.275, 23.921], [3.498, 4.278, 23.922], [7.493, 4.001, 15.391], [9.653, 9.841, 15.083], [8.964, 8.187, 17.754], [10.102, 2.087, 16.679], [7.172, 5.715, 14.599], [6.922, 6.505, 18.598], [3.402, 6.714, 16.503], [1.559, 2.669, 13.351], [5.92, 3.466, 11.729], [0.179, 6.258, 16.462], [8.118, 3.057, 18.059], [1.865, 5.24, 18.144], [8.46, 8.477, 15.842], [4.769, 6.337, 12.496], [9.827, 0.269, 12.501], [6.585, 5.091, 12.739], [3.552, 8.09, 20.115], [1.751, 7.79, 18.386], [3.52, 1.398, 18.784], [8.318, 2.478, 16.133], [2.192, 3.878, 14.61], [1.869, 0.066, 18.322], [6.76, 6.572, 16.533], [0.756, 1.341, 14.315], [10.399, 2.871, 19.743], [0.457, 3.593, 12.191]]}, "structure_after_r2SCAN": {"cell_angstrom": [10.5, 10.5, 29.0], "elements": "O Si O O Si O O O Si O O O Si Si O O Si O O Si Si Si O O O O O O O Si Si O O Si O Si Si O Si O O O O O O O Si O O Si O Si O Si O Si O O O Si O O O Si O O Si Si O O O O O O Hf O O Hf O Hf O Hf O O Hf O O O O O O Hf O O Hf Hf O O Hf O Hf O O O O O O Hf Hf Hf O Hf O Hf Hf O Hf O O O O Hf O O O Hf Hf O O Hf O O O Hf O O Hf O O O Hf O O O O O O Sn Sn O Nb Sn O O O Sn Sn O O O O Sn Nb O O O O O O", "tags": "1110100111100111100000000110110111001101000010001111101001101001000010112221222212112121221121211111221121111122211211221122122112221211122212211111111111111111111111111", "positions_angstrom": [[0.459, 8.605, 12.599], [9.659, 9.27, 11.882], [5.981, 6.164, 8.914], [5.727, 4.44, 7.112], [2.959, 8.585, 10.632], [9.86, 3.636, 5.712], [4.069, 10.345, 7.451], [7.422, 7.876, 10.12], [9.392, 0.559, 14.088], [6.824, 3.84, 9.508], [5.802, 7.844, 12.316], [3.89, 1.062, 5.108], [5.192, 7.603, 5.896], [5.29, 0.404, 10.924], [1.139, 4.922, 9.816], [3.329, 5.641, 8.739], [1.808, 6.152, 8.98], [2.062, 2.992, 5.461], [9.553, 6.292, 5.87], [6.739, 4.906, 8.269], [4.602, 10.347, 5.905], [10.162, 10.208, 6.338], [0.714, 2.523, 7.648], [4.682, 3.587, 5.024], [3.867, 2.398, 7.367], [8.339, 8.506, 12.429], [2.255, 1.561, 12.078], [0.279, 1.008, 5.541], [8.909, 2.282, 9.014], [8.495, 8.636, 9.174], [3.622, 2.554, 5.747], [1.868, 7.568, 9.745], [4.223, 4.638, 11.462], [6.992, 8.552, 11.538], [6.201, 0.14, 6.073], [4.479, 6.776, 8.74], [1.235, 7.21, 12.715], [0.561, 1.481, 10.092], [4.22, 1.172, 8.393], [3.009, 1.322, 9.46], [7.399, 4.626, 5.136], [4.439, 8.884, 5.198], [8.222, 4.952, 7.583], [5.248, 6.187, 5.102], [5.496, 1.023, 9.374], [1.017, 6.368, 7.578], [5.783, 4.693, 5.519], [9.318, 7.638, 8.206], [2.814, 7.55, 12.088], [0.11, 4.856, 11.044], [4.062, 9.872, 11.098], [1.979, 0.862, 10.6], [5.041, 1.707, 11.88], [8.778, 4.847, 6.036], [6.652, 10.119, 11.28], [7.301, 9.563, 6.576], [8.658, 9.953, 5.797], [9.152, 4.564, 10.432], [1.777, 9.766, 10.628], [10.303, 7.266, 6.962], [7.672, 2.632, 11.483], [10.142, 0.188, 7.892], [4.367, 7.405, 7.266], [8.26, 3.243, 10.128], [7.586, 9.566, 8.178], [0.325, 8.695, 6.308], [10.347, 1.604, 8.659], [0.586, 2.57, 6.033], [0.289, 6.222, 11.846], [6.732, 8.081, 6.173], [9.52, 9.326, 10.251], [4.303, 7.797, 9.959], [8.138, 9.22, 21.922], [4.638, 6.498, 22.121], [1.139, 7.972, 23.507], [6.135, 8.877, 15.65], [2.88, 1.576, 23.93], [-0.615, 0.135, 22.4], [4.632, 3.968, 21.924], [-0.615, 5.384, 22.407], [8.109, 5.4, 18.435], [4.641, 7.971, 23.511], [4.805, 6.339, 14.392], [8.171, 1.557, 14.308], [6.386, 0.134, 22.408], [2.788, 5.123, 20.255], [6.384, 1.573, 23.936], [6.36, 2.576, 20.136], [-0.612, 9.267, 23.874], [1.136, 6.497, 22.119], [9.777, 7.862, 19.923], [8.073, 3.8, 19.768], [1.135, 1.248, 22.115], [1.53, 6.566, 14.126], [8.132, 2.72, 23.512], [1.128, 8.956, 19.822], [2.892, -0.162, 20.307], [4.514, -0.13, 18.316], [6.253, 1.195, 18.59], [4.607, 5.149, 18.443], [1.133, 2.719, 23.508], [6.392, 9.267, 23.884], [-0.491, 5.124, 20.132], [6.437, 1.064, 16.501], [2.888, 6.827, 23.93], [4.507, 2.357, 18.3], [2.852, 2.606, 20.224], [4.6, 3.689, 19.868], [-0.402, 1.109, 18.41], [2.884, 6.417, 18.644], [-0.615, 1.572, 23.932], [2.886, 5.384, 22.406], [8.137, 6.498, 22.12], [4.716, 7.596, 16.09], [1.152, 3.752, 19.744], [8.135, 1.25, 22.118], [-0.555, 6.432, 18.391], [4.575, 7.699, 18.099], [2.89, 9.27, 23.882], [-0.61, 6.825, 23.935], [6.517, 7.884, 19.699], [4.657, 9.016, 19.806], [4.644, 9.218, 21.926], [4.636, 1.246, 22.122], [6.365, 5.102, 20.297], [8.139, 7.971, 23.508], [6.386, 5.383, 22.409], [8.166, 0.171, 18.43], [1.338, 2.324, 18.217], [2.886, 0.134, 22.405], [6.376, 4.016, 23.885], [1.142, 9.219, 21.921], [-0.527, -0.127, 20.224], [4.632, 2.722, 23.51], [6.336, -0.163, 20.235], [8.196, 6.916, 14.602], [1.418, 5.478, 15.823], [8.127, 3.97, 21.927], [6.39, 6.824, 23.936], [1.133, 3.968, 21.925], [8.208, 9.134, 19.729], [9.878, 4.016, 23.881], [2.881, 4.019, 23.882], [7.004, 3.831, 15.332], [9.323, 9.749, 15.034], [8.537, 8.03, 17.702], [9.495, 1.823, 16.638], [6.784, 5.616, 14.69], [6.306, 6.245, 18.589], [2.922, 6.577, 16.475], [1.291, 2.597, 13.338], [5.866, 3.458, 11.703], [-0.301, 6.07, 16.374], [7.525, 2.845, 18.01], [1.35, 5.006, 18.054], [8.066, 8.453, 15.821], [4.642, 6.322, 12.394], [9.603, 0.258, 12.496], [6.437, 5.064, 12.752], [2.973, 7.854, 20.081], [1.182, 7.554, 18.354], [2.901, 1.15, 18.743], [7.724, 2.264, 16.096], [1.922, 3.752, 14.611], [1.249, -0.175, 18.288], [6.182, 6.332, 16.548], [0.313, 1.416, 14.337], [9.788, 2.635, 19.691], [0.356, 3.655, 12.139]]}, "run_times": ["melt and quench of 2 cells with the learned potential PET-MAD, 64 runs (169 atoms): 3,264 to 5,570 s each on 4 vCPUs (AMD EPYC, Intel Xeon).", "r²SCAN relaxation, 126 runs (169 atoms): 157 to 1,310 s each on 16 vCPUs (AMD EPYC, Intel Xeon).", "HSE06 single point, 3 runs (169 atoms): 434 to 859 s each on 16 vCPUs (AMD EPYC, Intel Xeon)."]}